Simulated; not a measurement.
{"formula": "RuI2Cl", "space_group": "Amm2", "property": "orbital make-up of the electronic states", "method": {"name": "r²SCAN+rVV10, with Löwdin's projections of the states", "program": "our DFT code", "known_error": "In our tests on 61 crystals, our DFT code and VASP agreed within 0.05 eV on a centre and 1 point on a share nine times in ten, but another choice of orbitals often changes a share by 10 to 60% of itself, and typically moves a centre by 0.1 eV, or by 0.3 for an early metal's d and 0.7 for a metal's p."}, "notes": ["Our DFT code projects the states on free atoms' orbitals, made orthogonal by Löwdin's method, and our own script averages over energy, so counts and shares are approximate.", "A shell's centre is the mean energy of the middle 80% of its filled states, over all its element's atoms, and its marks are the means around their 10% and 90% points. Its count includes its share of the bonds, so a formally empty shell has one too.", "Energies are from the Fermi level, and states are counted down to −12 eV, or −17 for I 5p and Cl 3p. A shell may have gaps between its marks, so its centre is a mean and needn't be a level. Weight in a distant band can pull a mark far out, and the centre too.", "Densities of states are of both spins, and are converged to about 5%, except beside narrow peaks and in dips. Those at the Fermi level are averaged over about 0.1 eV, so beside a steep edge they take in its tail.", "The rest of the states lies in shells that aren't named, such as most elements' outer s, or in no orbital, as between the atoms. Most metals' empty p shells aren't projected on, so their neighbours' counts and shares take in part of that weight.", "These states are calculated without spin–orbit coupling, which would split I 5p."], "caution": "Some of these results are doubtful; see the notes after them.", "structure": {"cell": {"a": 6.002, "b": 11.639, "c": 6.878}, "sites": [["Ru", "4c", 0.2788, 0, 0], ["I", "2a", 0, 0, 0.3117], ["I", "2b", 0.5, 0, 0.6669], ["I", "4d", 0, 0.1583, 0.8526], ["Cl", "4e", 0.5, 0.1463, 0.1429]], "relaxed_in": "r²SCAN+rVV10", "starting_structure": "a calculated one from the Open Quantum Materials Database"}, "values": {"filled_shells": {"Ru 4d": {"electrons_per_atom": 6.9, "centre_eV": -2.4, "lower_mark_eV": -5.1, "upper_mark_eV": -0.3}, "I 5p": {"electrons_per_atom": 5.0, "centre_eV": -2.7, "lower_mark_eV": -4.8, "upper_mark_eV": -0.6}, "Cl 3p": {"electrons_per_atom": 5.3, "centre_eV": -3.98, "lower_mark_eV": -5.5, "upper_mark_eV": -1.3}}, "states_at_the_fermi_level_per_eV_per_atom": 0.11, "mean_states_per_eV_per_atom_in_ranges_from_the_fermi_level": {"−1.5 to 0 eV": 1.09, "−0.3 to 0 eV": 1.12, "0 to 0.3 eV": null, "0 to 1.5 eV": 0.32}, "shares_at_the_fermi_level_percent": {"Ru 4d": 54, "I 5p": 35, "Cl 3p": 10, "the rest": 1}, "states_at_the_fermi_level_per_eV_per_atom_of_its_element": {"Ru 4d": 0.24, "I 5p": 0.08, "Cl 3p": 0.046}}, "ground_state": {"method": "r²SCAN+rVV10", "program": "our DFT code", "energy_above_hull_meV_per_atom": 17, "magnetic_order": "none"}, "notes_on_the_results": {"notes": ["No mean is given from 0 to 0.3 eV, since so many states lie near the range's far end that the table's steps of 0.05 eV, with a slight error in the Fermi level, could change it by over a tenth.", "Averaged over about 0.1 eV, the curve that gives the ranges' means has 0.250 at its own Fermi level, so the figures at the Fermi level depend much on how the states are smeared and sampled.", "Within 1.5 eV of the Fermi level the density of states, per eV and atom and averaged over about 0.1 eV, is highest (1.65) at −0.80 eV. It stays above half of that from −1.13 to −0.58 eV. Within 1.5 eV of the Fermi level it is lowest (0.013) at +0.90 eV.", "The remaining notes are on the crystal's structure and ground state.", "The ground state's bands, in r²SCAN+rVV10, touch or overlap only slightly, and that functional can close a real gap."]}, "run_times": {"this_property": ["Our DFT code, r²SCAN+rVV10 single point with density of states (8 atoms, 6×6×6 k-mesh, 11×11×11 k-mesh for the density of states): 45 s on 16 vCPUs (Intel Xeon)."]}}